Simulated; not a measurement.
{"formula": "V2Rh3Si", "space_group": "Cmmm", "property": "Bader charges", "method": {"name": "r²SCAN, with Bader's analysis of the density", "program": "our DFT code", "known_error": "In our tests on over 100 crystals, our DFT code's and VASP's mean charges of an element differed by 0.01 e in the median, and by about 0.3 e at most, in perchlorates, where our DFT code's match a calculation with all the electrons."}, "notes": ["Sites are numbered by element in the order of the structure's list, and are given only where an element's atoms differ by 0.05 e or more.", "A Bader charge is not an oxidation state: in a salt it's usually smaller, and in an alloy it also counts how the atoms share the space.", "Our own script averages the atoms' charges, and gives any maximum of the density on a bond between two like atoms of a non-metal or metalloid to those atoms.", "Electrons between the atoms, as in an electride, count as an atom's unless the density has a maximum there.", "The remaining notes are on the crystal's structure and ground state.", "r²SCAN can give a metal moments that are too large, or that the real one lacks, and can choose the wrong order."], "caution": "The crystal's structure or ground state is in some doubt; see the notes after the results.", "values": {"mean_charges_e": {"V": 1.1, "Rh": -0.96, "Si": 0.68}, "charges_of_unlike_sites_e": {"V1": 1.08, "V2": 1.26, "V3": 1.04}, "mean_basin_volumes_Å3": {"V": 10.0, "Rh": 16.7, "Si": 10.0}}, "structure": {"cell": {"a": 3.924, "b": 11.885, "c": 6.868}, "sites": [["V", "2a", 0, 0, 0], ["V", "2d", 0, 0, 0.5], ["V", "4i", 0, 0.3284, 0], ["Rh", "4l", 0, 0.5, 0.2596], ["Rh", "8n", 0, 0.1697, 0.2786], ["Si", "4j", 0, 0.3408, 0.5]], "relaxed_in": "r²SCAN", "starting_structure": "a calculated one from the Alexandria database"}, "ground_state": {"method": "r²SCAN", "program": "our DFT code", "energy_above_hull_meV_per_atom": 54, "magnetic_order": "ferrimagnetic"}, "notes_on_the_results": {"notes": ["The remaining notes are on the crystal's structure and ground state.", "In its magnetic order, a distortion shifts atoms by up to 0.02 Å, which is averaged out in the structure that is given."]}, "run_times": {"this_property": ["Our DFT code, r²SCAN single point with Bader charges (12 atoms, 768 k-points, spin-polarised): 1.9 min on 16 vCPUs (AMD EPYC)."]}}